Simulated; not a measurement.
{"series": "Core levels after adsorption of fluorinating gases on β-Si₃N₄(0001) with 6.0 NH₂ and 6.0 NH per nm²", "what_changes": "the gas", "about": "These values are gathered from the members' own records, and the series may have further members that aren't given here. A pair of members is compared in the methods that have both. The methods disagree on it if two put it in opposite orders, each by more than any stated margin, and it's otherwise too close to tell if one is within that margin. Signs are counted likewise. A percentage is null where the mean size is within the margin. Agreement between methods doesn't show that they're right.", "quantities": [{"quantity": "F 1s binding energy from the clean face's vacuum level, in eV", "methods_and_checks": ["Plane-wave PAW DFT in VASP 6.6.1, as the difference of total energies with and without a core hole, corrected on a surface for the hole's periodic images. Each functional takes the same structure, which r²SCAN+rVV10 in our DFT code relaxed, mostly from a learned potential's proposal. Each element's binding energies are tied to one measured line, so the functionals' agreement on their size shows little, and it's their changes between members that test them. The runs have a frozen core, and on our test molecules r²SCAN's 2p shifts of Al, Si, P and S were on average 6 to 7% larger than all-electron PySCF's, by up to 0.6 eV, and some metals' were off by as large a share or more. A small shift whose initial- and final-state parts nearly cancel can be off by a larger one. A member with unlike atoms of an element gives the sort that its note names. Unless the quantity names an element, that atom can be of another element from one member to the next, as the one that binds comes first. Outside metals each face has its own zero, its vacuum level, so a change of binding energy between faces includes that of their potentials, and spectra wouldn't show it as it stands. Members can differ in their site and coverage, and their own records have the known errors."], "members": [{"member": "HF", "note": "1s of F in HF (which has no bond to the surface), bonded to H; its sort is unchecked against measurements", "r²SCAN": 688.95, "HSE06": 688.86, "PBEsol": 688.93}, {"member": "ClF3", "note": "1s of F in ClF3, bonded to Cl; its own record has a doubt; its sort is unchecked against measurements. Its energy was slow to settle, probably as electrons drifted into a level that the hole pulls down, so every functional's value may include some or all of that transfer.", "r²SCAN": 688.01, "HSE06": 687.9, "PBEsol": 688.07}], "agreement": {"margin": 0.1, "all methods": {"on_each_member's_sign": {"agree": 2, "disagree": 0}, "on_each_pair's_order": {"agree": 1, "disagree": 0}}, "HSE06 against r²SCAN": {"on_each_member's_sign": {"agree": 2, "disagree": 0}, "on_each_pair's_order": {"agree": 1, "disagree": 0}, "mean_difference": -0.1, "mean_absolute_difference_as_percent_of_the_mean_size": 0.0, "mean_absolute_difference_in_changes_between_members_as_percent_of_their_mean_size": 2.1}, "PBEsol against r²SCAN": {"on_each_member's_sign": {"agree": 2, "disagree": 0}, "on_each_pair's_order": {"agree": 1, "disagree": 0}, "mean_difference": 0.02, "mean_absolute_difference_as_percent_of_the_mean_size": 0.0, "mean_absolute_difference_in_changes_between_members_as_percent_of_their_mean_size": 8.5}}}, {"quantity": "shift of the named atom's line from the free molecule's, in eV", "methods_and_checks": ["Plane-wave PAW DFT in VASP 6.6.1, as the difference of total energies with and without a core hole, corrected on a surface for the hole's periodic images. Each functional takes the same structure, which r²SCAN+rVV10 in our DFT code relaxed, mostly from a learned potential's proposal. Each element's binding energies are tied to one measured line, so the functionals' agreement on their size shows little, and it's their changes between members that test them. The runs have a frozen core, and on our test molecules r²SCAN's 2p shifts of Al, Si, P and S were on average 6 to 7% larger than all-electron PySCF's, by up to 0.6 eV, and some metals' were off by as large a share or more. A small shift whose initial- and final-state parts nearly cancel can be off by a larger one. A member with unlike atoms of an element gives the sort that its note names. Unless the quantity names an element, that atom can be of another element from one member to the next, as the one that binds comes first. Outside metals each face has its own zero, its vacuum level, so a change of binding energy between faces includes that of their potentials, and spectra wouldn't show it as it stands. Members can differ in their site and coverage, and their own records have the known errors."], "members": [{"member": "HF", "note": "1s of F in HF (which has no bond to the surface), bonded to H; counted from free HF's F bonded to H; its sort is unchecked against measurements", "r²SCAN": -5.36, "HSE06": -5.45, "PBEsol": -5.38}, {"member": "ClF3", "note": "2p3/2 of Cl in ClF3, bonded to 3 F, and to N of the surface; counted from free ClF3's Cl bonded to 3 F; its own record has a doubt; its sort is unchecked against measurements. Its energy was slow to settle, probably as electrons drifted into a level that the hole pulls down, so every functional's value may include some or all of that transfer. Its values, but for PBEsol's, are from a second start, which stops sooner, with less transfer of electrons, and where a transfer is real the first may be the better.", "r²SCAN": -5.64, "HSE06": -5.44, "PBEsol": -5.68}], "agreement": {"margin": 0.1, "all methods": {"on_each_member's_sign": {"agree": 2, "disagree": 0}, "on_each_pair's_order": {"agree": 0, "disagree": 0, "too_close_to_tell": 1}}, "HSE06 against r²SCAN": {"on_each_member's_sign": {"agree": 2, "disagree": 0}, "on_each_pair's_order": {"agree": 0, "disagree": 0, "too_close_to_tell": 1}, "mean_difference": 0.055, "mean_absolute_difference_as_percent_of_the_mean_size": 2.6, "mean_absolute_difference_in_changes_between_members_as_percent_of_their_mean_size": 103.6}, "PBEsol against r²SCAN": {"on_each_member's_sign": {"agree": 2, "disagree": 0}, "on_each_pair's_order": {"agree": 1, "disagree": 0}, "mean_difference": -0.03, "mean_absolute_difference_as_percent_of_the_mean_size": 0.5, "mean_absolute_difference_in_changes_between_members_as_percent_of_their_mean_size": 7.1}}}]}